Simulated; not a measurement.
{"formula": "Zn3WN4", "space_group": "Pmn2_1", "property": "point defect", "of": {"defect": "Al on Zn's site", "site": ["Zn", "4b", 0.2487, 0.3324, 0.4993]}, "method": {"name": "HSE06 supercell at one k-point, with the atoms held where r²SCAN left them after a search in PBEsol, and corrected for its size", "program": "VASP 6.6.1, with our DFT code for the band gap and the permittivities, and pydefect 0.10.1 for the correction", "known_error": "Twenty donors' levels were 0.13 eV from measured ones on average, but the eight deeper than 0.1 eV were 0.3 off and the worst 1.2."}, "notes": ["Charges from +1 to −1 were calculated, in a supercell of 64 atoms whose images lie 10.1 Å apart. There, at one mean-value k-point, away from Γ, VASP relaxed eleven defect structures with PBEsol, and then, with r²SCAN, the best at each charge that the defect held. A relaxation stops, often at its first step in the second functional, once it is predicted to gain under 4 meV more in the first or 8 meV in the second, and that gain is counted. One that runs out of steps may have up to 50 meV left. The size correction (after Kumagai and Oba) uses a static permittivity of 11.4 to 13.6 by axis. Of two sites it is on the one that is lowest at a charge of +1, by 0.07 eV in PBEsol. Its other charges were started only there, and on another site its levels may differ.", "VASP then ran HSE06 on three of the defect's structures and on the perfect cell, with the atoms held. Those are the states that were stable in r²SCAN or might become so, and the hybrid hasn't tested any other charge. The valence-band top is the perfect cell's highest level, moved by r²SCAN's step from its k-point to the true top, and the gap of 3.8 eV is HSE06's by our DFT code. These values leave out spin–orbit coupling, which hardly changes the ground state's gap.", "Only the nearest neighbours are listed, so longer bonds may be left out.", "The remaining notes are on the crystal's structure and ground state.", "The gap in r²SCAN is typically 20 to 30% too narrow, by our tests."], "caution": "Some of these results are doubtful; see the notes after them.", "structure": {"cell": {"a": 6.514, "b": 5.634, "c": 5.309}, "sites": [["Zn", "2a", 0, 0.1676, 0], ["Zn", "4b", 0.2487, 0.3324, 0.4993], ["W", "2a", 0, 0.83, 0.5], ["N", "2a", 0, 0.1433, 0.6163], ["N", "2a", 0, 0.8292, 0.1498], ["N", "4b", 0.2366, 0.6735, 0.6159]], "relaxed_in": "r²SCAN", "starting_structure": "a calculated one from the Materials Project"}, "values": {"host_band_gap_eV": 3.84, "stable_charges": [1, 0], "further_charges_may_be_stable": true, "transition_levels": [{"charges": "+1/0", "above_valence_band_eV": 3.42, "below_conduction_band_eV": 0.43}]}, "ground_state": {"method": "r²SCAN", "program": "our DFT code", "energy_above_hull_meV_per_atom": 0, "magnetic_order": "none"}, "notes_on_the_results": {"notes": ["As the Fermi level rises through the gap, the defect's charge goes from +1 to 0. (+1/0) lies 3.42 eV above the valence-band top and 0.43 eV below the conduction-band bottom. No negative state was found to be stable in the gap (but no starting structure put a second electron into the first one's distortion).", "Counting from the valence-band top, the study from r²SCAN's energies, in the same gap, has (+1/0) at 3.31 eV. That study's energy at a charge of 0 isn't plain r²SCAN's, whose self-interaction tends to spread a carrier. The trapped electron's energy is taken from its orbital, as calculated in the same structure without that carrier.", "At a charge of +1, it has 4 N at 1.91 Å, where Zn had 4 N at 2.03 Å. At a charge of 0, with one unpaired electron and 76% of the atoms' spin on one W, it has 4 N at 1.87 to 1.90 Å, where Zn had 4 N at 2.03 Å.", "With self-interaction taken out, the study in r²SCAN traps an electron 0.54 eV from the conduction-band bottom, at a charge of 0. Methods can differ by half an eV or more on such a carrier, even on one structure.", "At a charge of −1 the extra electrons spread widely from each of the search's usual starting structures that settled in PBEsol, whose conduction band lies too low. A DX centre isn't ruled out.", "HSE06 often makes so wide a gap too narrow, by a few tenths of an eV or, in the widest, by over 2 eV, so levels may lie further from one edge or both than is given, and one just inside the true gap may be missed."]}, "run_times": {"this_property": ["Our DFT code, r²SCAN single point (16 atoms, 48 k-points): 11 s on 4 vCPUs (AMD EPYC).", "Our DFT code, HSE06 single point with band energies (16 atoms, 54 k-points, bands at 6 k-points): 1.8 min on 16 vCPUs (AMD EPYC).", "Our DFT code, r²SCAN single point with band energies (16 atoms, 108 k-points, bands at 4 k-points): 21 s on 4 vCPUs (AMD EPYC).", "Our DFT code, r²SCAN DFPT Γ-point phonons, permittivity and Born charges with their ground state (16 atoms, 48 k-points, further k-points of its own for the field's response): 45 s on 16 vCPUs (AMD EPYC).", "pydefect, finite-size charge corrections, 17 runs: 2 to 3 s each on 4 vCPUs, summing to 41 s.", "Its runs, timed or not, include those on the perfect crystal, and the semilocal search for the defect's structures."]}}